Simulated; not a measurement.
{"formula": "Bi2ZnB2O7", "space_group": "Pba2", "property": "the elastic constants, and the bulk, shear and Young's moduli, in HSE06", "method": {"name": "small strains in HSE06, starting from the crystal as relaxed in HSE06", "program": "dft", "run_in": "HSE06", "as_run": ["The DFT code strained the relaxed crystal in HSE06. Its stresses are corrected for a coarse k-mesh by runs of r²SCAN."], "in_general": "The crystal is relaxed in HSE06, with D3 dispersion if its ground state is in HSE06+D3 or has layers, chains or molecules, and strained slightly along each independent direction, in its magnetic order. Each cell's atoms are relaxed on a coarse k-mesh, and r²SCAN's change of stress on a fine one corrects for that, except in magnetic, correlated or nearly gapless insulators. The moduli are Hill's means at 0 K. The DFT code relaxes the crystal and each strained cell's atoms, and gives the stresses. Our own scripts combine them and fit the constants."}, "notes": ["The DFT code strained the relaxed crystal in HSE06. Its stresses are corrected for a coarse k-mesh by runs of r²SCAN."], "structure": {"cell": {"a": 10.852, "b": 11.057, "c": 4.898}, "sites": [["Bi", "4c", 0.0176, 0.1893, 0.0019], ["Bi", "4c", 0.1809, 0.5358, 0], ["Zn", "4c", 0.242, 0.2615, 0.5104], ["B", "4c", 0.0147, 0.6266, 0.456], ["B", "4c", 0.1156, 0.9813, 0.4953], ["O", "2a", 0, 0, 0.6182], ["O", "2b", 0, 0.5, 0.368], ["O", "4c", 0.0218, 0.6424, 0.7511], ["O", "4c", 0.0864, 0.2996, 0.3309], ["O", "4c", 0.1298, 0.6718, 0.314], ["O", "4c", 0.1357, 0.0261, 0.2426], ["O", "4c", 0.1972, 0.9169, 0.6431], ["O", "4c", 0.2002, 0.1762, 0.8441]], "relaxed_in": "HSE06", "starting_structure": "a measured one from the Crystallography Open Database"}, "values": {"bulk_modulus_in_HSE06_in_GPa": 95, "shear_modulus_in_HSE06_in_GPa": 50, "Young's_modulus_in_HSE06_in_GPa": 127}, "notes_on_the_results": {"notes": ["Elastic constants in GPa (atoms relaxed under strains of about 1%, x along a and y in the plane of a and b): C₁₁ = 167, C₁₂ = 55.6, C₁₃ = 64.5, C₂₂ = 126, C₂₃ = 78.6, C₃₃ = 176, C₄₄ = 56.8, C₅₅ = 56.5, C₆₆ = 49.5.", "A polycrystal, by Hill's mean: bulk modulus 95.0 GPa, shear modulus 49.6 GPa, Young's modulus 127 GPa, Poisson's ratio 0.28.", "Held at the hybrid's lattice and not its own, and with its atoms relaxed, r²SCAN gives a bulk modulus of 99.4 GPa and a shear modulus of 48.9 GPa."]}, "run_times": {"this_calculation": ["r²SCAN relaxation in a fixed cell for the elastic constants, 7 runs (48 atoms, 32 k-points): from 3.1 min (12 steps) to 5.2 min (10 steps) on 16 vCPUs (AMD EPYC), summing to 28 min.", "HSE06 relaxation in a fixed cell for the elastic constants, 6 runs (48 atoms, 4 k-points): from 9.0 min (9 steps) to 18 min (12 steps) on 16 vCPUs (AMD EPYC), summing to 74 min.", "r²SCAN single point for the elastic constants, 6 runs (48 atoms, 4 k-points): 32 to 34 s each on 4 vCPUs (Intel Xeon), summing to 3.3 min.", "r²SCAN single point for the elastic constants, 6 runs (48 atoms, 32 k-points): 14 to 29 s each on 16 vCPUs (AMD EPYC), summing to 2.0 min.", "Together these used 28 vCPU-hours."]}}